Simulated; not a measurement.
{"formula": "Ca3SbP", "space_group": "Pnma", "property": "lattice thermal conductivity", "of": {"temperature_K": 600}, "method": {"name": "the phonons' Boltzmann equation with three-phonon, four-phonon and isotope scattering, and wave-like tunnelling between branches, on forces from r²SCAN+rVV10", "program": "The DFT code, phono3py 4.13 and FourPhonon 1.3, with our own scripts for the force constants", "known_error": "In our test of r²SCAN near 300 K on 7 crystals with such strongly damped phonons, it was typically a factor of 1.4 from the measured value, and mostly too low."}, "notes": ["The crystal is taken as perfectly ordered, and any mixing of its elements on one kind of site, as in a solid solution, would usually lower the conductivity, and greatly if their masses differ widely.", "The conductivity is a mean over directions, for the perfect lattice as it is at 0 K, whether or not that survives to this temperature.", "The force constants were fitted to the forces in 70 randomly displaced supercells, with Born charges found by perturbation theory with r²SCAN.", "The strongest bonds set the cubic forces' share, which says little of a loosely held atom.", "The carriers' medians are weighted by the heat that each mode carries, and that of the free path needn't be the product of the other two. These medians follow whichever modes still carry the heat, so more scattering can raise them.", "Branches are counted from the lowest at each wavevector.", "The phonons' mesh has 315 wavevectors, and a listed mode's share of the heat is that of all its equivalent wavevectors together. The modes nearest Γ also stand for the longer waves that the mesh misses, so their shares, and those of the lowest frequencies, depend on the mesh. The four-phonon rates are sampled at random, so the lifetime and share of a mode that is scattered mostly that way can be far off.", "Tunnelling between branches is in the conductivity, and is left out of the shares of the heat and of the medians.", "An element's sites are numbered in the order in which the structure lists them.", "Wavevectors q are in the reciprocal axes of the conventional cell.", "The values leave out spin–orbit coupling.", "The remaining notes are on the crystal's structure and ground state.", "The gap in r²SCAN+rVV10 is typically 20 to 30% too narrow, by our tests."], "caution": "Some of these results are doubtful; see the notes after them.", "structure": {"cell": {"a": 7.785, "b": 10.532, "c": 7.404}, "sites": [["Ca", "4c", 0.047, 0.25, 0.1109], ["Ca", "8d", 0.1965, 0.056, 0.6935], ["Sb", "4c", 0.4332, 0.25, 0.9813], ["P", "4a", 0, 0, 0]], "relaxed_in": "r²SCAN+rVV10", "starting_structure": "a calculated one from the Alexandria database"}, "values": {"conductivity_W_per_m_K": 0.79, "conductivity_by_axis_W_per_m_K": {"a": 0.76, "b": 0.87, "c": 0.74}, "isotopically_pure_conductivity_W_per_m_K": 0.79, "conductivity_in_100_nm_grains_W_per_m_K": 0.74, "conductivity_by_axis_within_one_100_nm_grain_W_per_m_K": {"a": 0.71, "b": 0.83, "c": 0.69}, "frequency_below_which_heat_is_carried_in_100_nm_grains_cm-1": {"50%": 128, "90%": 246}, "percent_of_heat_by_the_lowest_three_branches_in_100_nm_grains": 35, "lattice_thermal_diffusivity_mm2_per_s": 0.59, "isochoric_heat_capacity_MJ_per_m3_K": 1.34, "heat_carriers": {"median_free_path_nm": 1.6, "median_speed_km_per_s": 2.0, "median_lifetime_ps": 0.92, "percent_of_heat_capacity_that_carries_half_the_heat": 4.1}, "frequency_below_which_heat_is_carried_cm-1": {"50%": 114, "90%": 242}, "percent_of_heat_by_frequency_cm-1": {"0 to 50": 41, "50 to 100": 7, "100 to 150": 14, "150 to 200": 14, "200 to 250": 15, "250 to 300": 5, "over 300": 4}, "percent_of_heat_by_branch": {"1": 14, "2": 12, "3": 15, "4": 1, "5": 1, "6": 1, "7 to 60": 57}, "modes_that_carry_the_most_heat": [{"branch": 3, "at": "q = (0, 0, 1/9)", "equivalent_wavevectors": 2, "frequency_cm-1": 23, "speed_km_per_s": 4.3, "lifetime_ps": 16, "percent_of_heat": 3.8}, {"branch": 3, "at": "q = (1/7, 0, 0)", "equivalent_wavevectors": 2, "frequency_cm-1": 30, "speed_km_per_s": 4.4, "lifetime_ps": 9.6, "percent_of_heat": 3.3}, {"branch": 3, "at": "q = (1/7, 0, 1/9)", "equivalent_wavevectors": 4, "frequency_cm-1": 38, "speed_km_per_s": 4.1, "lifetime_ps": 5.1, "percent_of_heat": 2.4}, {"branch": 1, "at": "q = (1/7, 0, 1/9)", "equivalent_wavevectors": 4, "frequency_cm-1": 19, "speed_km_per_s": 2.3, "lifetime_ps": 14, "percent_of_heat": 2.0}, {"branch": 3, "at": "q = (0, 1/5, 0)", "equivalent_wavevectors": 2, "frequency_cm-1": 29, "speed_km_per_s": 4.1, "lifetime_ps": 6.0, "percent_of_heat": 1.8}, {"branch": 2, "at": "q = (0, 1/5, 0)", "equivalent_wavevectors": 2, "frequency_cm-1": 19, "speed_km_per_s": 2.9, "lifetime_ps": 11, "percent_of_heat": 1.7}, {"branch": 3, "at": "q = (0, 1/5, 1/9)", "equivalent_wavevectors": 4, "frequency_cm-1": 36, "speed_km_per_s": 3.8, "lifetime_ps": 3.7, "percent_of_heat": 1.6}, {"branch": 1, "at": "q = (1/7, 0, 0)", "equivalent_wavevectors": 2, "frequency_cm-1": 18, "speed_km_per_s": 2.8, "lifetime_ps": 11, "percent_of_heat": 1.5}], "heat_capacity_weighted_anharmonic_linewidth_percent_of_frequency": 7.9, "that_linewidth_without_four_phonon_scattering_percent": 4.4, "cubic_forces_at_classical_thermal_displacements_percent_of_harmonic": 27, "four_phonon_percent_of_heat_carrying_phonons_scattering": 23, "tunnelling_percent_of_conductivity": 37}, "ground_state": {"method": "r²SCAN+rVV10", "program": "dft", "energy_above_hull_meV_per_atom": 0, "magnetic_order": "none"}, "notes_on_the_results": {"notes": ["The conductivity would be 23% higher without four-phonon scattering, and unchanged in the relaxation-time approximation.", "Our own correction for the longest sound waves, which phono3py's mesh samples poorly, gives 7% of the conductivity.", "The grains' walls are taken to scatter every phonon. The conductivity in grains includes 0.30 W/(m K) of tunnelling, which was calculated again with the walls' scattering added to the modes' widths. The values by axis within one grain include tunnelling.", "Tunnelling isn't calculated again for the mean values without four-phonon scattering and with one isotope of each element, but is held at 0.30 W/(m K).", "By the fitted force constants, the lowest optical mode at Γ is 43 cm⁻¹, with 55% of its kinetic energy on Sb and 42% on Ca (41% on Ca2); and the lowest mode of the waves that double the cell, at q = (0, 1/2, 0), is 36 cm⁻¹, moving the atoms mostly along c, with 50% of its kinetic energy on Sb and 42% on Ca (33% on Ca2). Under 40 cm⁻¹ the fit can be off by tens of cm⁻¹, and can hide a weak instability. A mode can be low because its atoms are heavy, so these shares needn't show which atom is held most loosely.", "At 600 K its phonons are strongly damped. Heat then also shifts their frequencies, which is left out, and can change the value by a third or more.", "A separate calculation of its harmonic spectrum, by frozen waves, found no imaginary mode at its own wavevectors."]}, "run_times": {"this_property": ["Drawing of randomly displaced supercells: 1 s on 4 vCPUs (AMD EPYC).", "r²SCAN+rVV10 single point, 74 runs: from 10 s (60 atoms, 4 k-points) to 63 s (100 atoms, 2×2×2 k-mesh) on 16 vCPUs (AMD EPYC), summing to 34 min.", "r²SCAN DFPT permittivity and Born charges with their ground state (20 atoms, 36 k-points, further k-points of its own for the field's response): 74 s on 16 vCPUs (AMD EPYC).", "phono3py and FourPhonon, phonon Boltzmann transport with three-phonon scattering and randomly sampled four-phonon processes, after a fit of force constants to given forces (20 atoms, 315 three-phonon q-points): 4.9 min on 16 vCPUs (AMD EPYC).", "Together these used 11 vCPU-hours."]}}